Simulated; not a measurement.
{"formula": "Hf0.9Zr0.1O2", "space_group": "Pbca", "property": "random alloy", "of": {"alloy": "Hf1-xZrxO2", "x": 0.1}, "method": {"name": "r²SCAN on a special quasirandom cell of 120 atoms, at 0 K and without the entropy of mixing; the gap is HSE06's without spin–orbit coupling, self-consistent on one k-point, plus what a dense mesh adds in the end members, and with degenerate band edges averaged", "program": "The DFT code, and icet 4.0 for the arrangement"}, "notes": ["A point with no name holds a band edge of an end member, and in the alloy may lie on a valley's slope.", "In our tests two codes' mixing energies differed by up to 1.3 meV per atom, which here would be 0.04 eV in the interaction parameter.", "The cell holds only 4 Zr atoms, so it is a rough stand-in for a random alloy, above all for the bowing.", "The distances are means over each shared site's 7 nearest atoms.", "The formation energy is relative to hcp Hf, ω-Zr (lower in r²SCAN than its usual form) and O₂ molecules.", "Our list of phases has no other structure of this formula, so none was compared.", "Coordinates of k are in the reciprocal axes of the conventional cell."], "values": {"band_gap_eV": 5.85, "band_gap_with_spin_orbit_eV": 5.84, "gap_type": "indirect", "valence_top_at": "Γ", "conduction_bottom_at": "near k = (0.36, 0, 0.19)", "least_direct_gap_eV": 6.1, "gaps_to_the_conduction_edge_at_other_points_eV": {"near k = (0.37, 0, 0)": 5.88}, "bowing_at_this_x_eV": 0.63, "end_members_gaps_in_this_structure_eV": {"HfO2": 5.97, "ZrO2": 5.38}, "mixing_energy_meV_per_atom": 0.2, "interaction_parameter_eV_per_shared_site": 0.005, "formation_energy_eV_per_atom": -3.781, "density_g_per_cm3": 10.09, "volume_Å3_per_atom": 11.07, "volume_above_vegards_law_percent": 0.0, "mean_nearest_neighbour_distances_Å": {"Hf–O": 2.15, "Zr–O": 2.16}}, "structure": {"cell": {"a": 5.067, "b": 10.02, "c": 5.234}, "sites": [[{"Hf": 0.9, "Zr": 0.1}, "8c", 0.2455, 0.1155, 0.035], ["O", "8c", 0.0023, 0.0228, 0.7385], ["O", "8c", 0.1276, 0.7102, 0.3742]], "relaxed_in": "r²SCAN", "starting_structure": "one between the relaxed HfO2 and ZrO2, both begun in the structure of HfO2, which is a measured one from the Crystallography Open Database"}, "ground_state": {"method": "r²SCAN", "program": "dft", "energy_above_hull_meV_per_atom": 15}, "notes_on_the_results": {"notes": ["Among measured and predicted phases the hull is of HfO2 (P2_1/c) and ZrO2 (P2_1/c), and lies 15 meV per atom below the end members in this structure, from which the mixing energy is taken.", "The structure is the supercell's average, in HfO2's symmetry, and the atoms lie up to 0.02 Å from its sites. A learned potential took the relaxation's first steps, and DFT finished it."], "on_the_method": {"known_error": "In our tests on crystals other than halides to which it gave 4 to 6 eV, HSE06 missed 14 measured band gaps by 0.4 eV on average, nearly always too narrow, and 28 edges of absorption by as much, either way."}}, "run_times": {"this_property": ["r²SCAN single point, 7 runs (24 atoms): from 9 s (24 k-points) to 52 s (144 k-points) on 4 vCPUs, summing to 2.7 min.", "r²SCAN relaxation (24 atoms, 48 k-points, 5 steps): 20 s on 4 vCPUs (Intel Xeon 6975P-C).", "r²SCAN relaxation, 2 runs (5 steps): 6 s (24 atoms, 48 k-points) and 2.1 min (120 atoms, 2×2×2 k-mesh) on 16 vCPUs (AMD EPYC).", "r²SCAN single point with band energies, 5 runs (24 atoms): from 7 s (5 k-points, bands at 3 k-points) to 40 s (48 k-points, bands at 76 k-points) on 4 vCPUs, summing to 79 s.", "r²SCAN single point with band energies, 3 runs: from 11 s (24 atoms, 48 k-points, bands at 38 k-points) to 44 s (120 atoms, 1 k-point, bands at 4 k-points) on 16 vCPUs, summing to 66 s.", "r²SCAN+SOC single point with band energies (24 atoms, 24 k-points, bands at 15 k-points): 31 s on 16 vCPUs (AMD EPYC).", "r²SCAN+SOC single point with band energies, 2 runs (24 atoms, 5 k-points, bands at 3 k-points): 19 to 22 s each on 4 vCPUs (AMD EPYC).", "The learned potential PET-MAD, first guess at the structure, which DFT may not use (24 atoms): 18 s on 4 vCPUs (AMD EPYC).", "The learned potential PET-MAD, relaxations of the shaken end members, with the choice of their supercell (120 atoms): 36 s on 4 vCPUs (AMD EPYC).", "HSE06 single point with band energies, 4 runs (24 atoms, bands at 3 k-points): from 23 s (18 k-points) to 45 s (5 k-points) on 16 vCPUs (AMD EPYC), summing to 2.1 min.", "icet and the learned potential PET-MAD, search for a special quasirandom structure, and its relaxation to start DFT from (120 atoms): 28 s on 4 vCPUs (AMD EPYC).", "HSE06 single point with unfolded bands (120 atoms, 1 k-point, bands at 3 k-points): 49 min on 16 vCPUs (AMD EPYC).", "Together these used 15 vCPU-hours.", "Of these, the runs added for a random alloy's supercell (methods run: r²SCAN, a learned potential, HSE06, r²SCAN+SOC) used 15 vCPU-hours.", "A calculation may also rest on runs that weren't added for it.", "Its runs, timed or not, include those on its pure end members."]}}